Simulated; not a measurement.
{"formula": "ZnGeSe2", "space_group": "P3m1", "property": "dielectric response", "method": {"name": "r²SCAN perturbation theory for the field, and r²SCAN+rVV10 finite displacements for the vibrations, at 0 K", "program": "dft", "known_error": "In our tests against measurements, in r²SCAN, electronic permittivities of main-group and closed-shell compounds were typically 4% too high (65 crystals), and static ones from 20 to 40 were 16% off (20, mostly measured at room temperature)."}, "notes": ["In our tests on crystals that have gaps under 1.5 eV and no Pb or Bi, the electronic permittivity was up to 40% off.", "The indices and the reflectance, at normal incidence, hold well below the gap and above the vibrations, and the polarisability is by Clausius and Mossotti's relation. A single permittivity is a mean over directions, and the single index and the reflectance follow from the mean electronic permittivity. The principal indices are listed lowest first, and the birefringence is their spread.", "Tensors have x along a and y in the plane of a and b, and a Born tensor is that of the atom at its site's listed position, with a row for each direction of the field. An element's sites are numbered in the structure's order.", "The listed frequencies are harmonic, at Γ and transverse, with each degenerate set given once. Stability away from Γ wasn't calculated.", "The static permittivity is for a cell that keeps its shape, so it leaves out any part from a piezoelectric strain.", "The remaining notes are on the crystal's structure and ground state.", "The gap in r²SCAN+rVV10 is typically 20 to 30% too narrow, by our tests."], "values": {"static_permittivity": 23.6, "electronic_permittivity": 10.6, "ionic_permittivity": 13.0, "refractive_index": 3.26, "principal_refractive_indices": [3.098, 3.337, 3.337], "birefringence": 0.239, "reflectance_below_the_gap": 0.281, "electronic_polarisability_Å3_per_formula_unit": 16.8, "static_permittivity_tensor": [[27.9, 0, 0], [0, 27.9, 0], [0, 0, 15.1]], "electronic_permittivity_tensor": [[11.1, 0, 0], [0, 11.1, 0], [0, 0, 9.6]], "born_charges_e": [{"site": "Zn", "mean": 2.47, "tensor": [[2.31, 0, 0], [0, 2.31, 0], [0, 0, 2.78]]}, {"site": "Ge", "mean": 3.14, "tensor": [[3.85, 0, 0], [0, 3.85, 0], [0, 0, 1.72]]}, {"site": "Se1", "mean": -2.62, "tensor": [[-2.85, 0, 0], [0, -2.85, 0], [0, 0, -2.15]]}, {"site": "Se2", "mean": -2.99, "tensor": [[-3.31, 0, 0], [0, -3.31, 0], [0, 0, -2.35]]}], "infrared_active_frequencies_cm-1": [52, 127, 149, 180, 207, 227], "permittivity_that_each_adds": [4.26, 1.0, 5.83, 0.46, 1.06, 0.39], "other_optical_frequencies_cm-1": [], "highest_polar_longitudinal_frequency_cm-1": 245}, "structure": {"cell": {"a": 3.956, "c": 6.824}, "sites": [["Zn", "1a", 0, 0, 0], ["Ge", "1b", "1/3", "2/3", 0.4452], ["Se", "1a", 0, 0, 0.6378], ["Se", "1c", "2/3", "1/3", 0.1261]], "relaxed_in": "r²SCAN+rVV10", "starting_structure": "a calculated one from the Alexandria database"}, "ground_state": {"method": "r²SCAN+rVV10", "program": "dft", "energy_above_hull_meV_per_atom": 82, "magnetic_order": "none"}, "notes_on_the_results": {"notes": ["Of the 13.0 that the ions add to the mean permittivity, 5.83 comes from the vibration at 149 cm⁻¹ (kinetic energy 55% Se and 41% Ge), 4.26 from that at 52 cm⁻¹ (42% Se, 34% Ge and 24% Zn) and 1.06 from that at 207 cm⁻¹ (49% Se and 49% Zn). The polar vibrations' mean frequency, weighted by what each adds and taken over inverse squares, is 82 cm⁻¹.", "The lowest optical vibration's kinetic energy is 42% Se, 34% Ge and 24% Zn, and the highest one's 64% Se and 34% Ge."]}, "run_times": {"this_property": ["r²SCAN+rVV10 finite-difference Γ-point phonons with their ground state (4 atoms, 196 k-points): 15 s on 16 vCPUs (Intel Xeon).", "r²SCAN DFPT permittivity and Born charges with their ground state (4 atoms, 196 k-points, 600-point k-mesh for the density and further k-points of its own for the field's response): 63 s on 4 vCPUs (Intel Xeon).", "Together these used 8.2 vCPU-minutes."]}}